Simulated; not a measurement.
{"formula": "BaYMn2O5", "space_group": "P4/mmm", "property": "relaxed structure and formation energy", "method": {"name": "r²SCAN", "program": "dft", "known_error": "On oxides and halides in our tests, it missed measured formation enthalpies by 0.07 eV per atom and volumes by 1% on average. Its competing phases and elements may have used one too. Put on one zero, their energies agreed within 0.13 meV per atom in nine of ten, but about one magnetic run in fifty ended in another state."}, "notes": ["A learned potential took the relaxation's first steps, and DFT finished it. No distortion of lower symmetry was looked for, except any that an order of spins or orbitals brings, so the crystal may be unstable against one.", "The hull is built from a list of measured and predicted phases of these elements, in the same method. Most of those were relaxed by a learned potential and then loosely by DFT, which in a few left the potential's cell as it was.", "In our tests the cohesive energies of 22 transition metals missed by 0.4 eV per atom on average, and a compound carries its elements' errors in proportion.", "The states at the Fermi level are averaged over about 0.1 eV.", "A label such as O1 counts that element's sites, in the structure's order.", "Without a U, r²SCAN can turn an insulating oxide or halide with moments into a metal.", "r²SCAN can give a metal moments that are too large, or that the real one lacks, and can choose the wrong order."], "caution": "Some of these results are doubtful; see the notes after them.", "values": {"formation_energy_eV_per_atom": -2.822, "energy_above_hull_meV_per_atom": 0, "cohesive_energy_eV_per_atom": 5.8, "band_gap_eV": 0.0, "states_at_fermi_level_per_eV_per_atom": 0.08, "unenhanced_sommerfeld_coefficient_mJ_per_K2_per_mol_of_atoms": 0.2, "density_g_per_cm3": 5.98, "volume_Å3_per_atom": 12.84, "magnetic_order": "antiferromagnetic", "kind_of_order_is_decided_in_this_method": true, "net_moment_μB_per_formula_unit": 0.0, "dimensions_of_bonding": 3, "is_polar": false, "nearest_neighbours_Å": {"Mn–O": 1.99, "Y–O": 2.42, "Ba–O": 2.78}, "neighbours": {"Ba": "12 O (4 at 2.78 and 8 at 3.06 Å) [BaO₁₂ cuboctahedron]", "Y": "8 O at 2.42 Å [YO₈ cube]", "Mn": "5 O (4 at 1.99 and 1 at 2.02 Å) [MnO₅ square pyramid]", "O1": "2 Mn at 2.02 Å (180° apart) and 4 Ba at 2.78 Å", "O2": "2 Mn at 1.99 Å (161° apart), 2 Y at 2.42 Å and 2 Ba at 3.06 Å"}, "shortest_distances_of_other_pairs_Å": {"Y–Mn": 3.27, "Ba–Mn": 3.43, "Mn–Mn": 3.46, "Ba–Y": 3.75, "Ba–Ba": 3.93, "Y–Y": 3.93}, "lowest_mixture_of_other_formulas": [{"formula": "BaYMnO4", "space_group": "Pnma", "share_of_atoms": 0.778, "formation_energy_eV_per_atom": -3.049, "structure_is_by_analogy": true}, {"formula": "MnO", "space_group": "I-4m2", "share_of_atoms": 0.222, "formation_energy_eV_per_atom": -1.911, "structure_is_from": "our own calculations"}], "energy_above_that_mixture_meV_per_atom": -26}, "measured": ["Measured at an unlisted temperature, in space group P4/nmm: a = 5.547 Å and c = 7.650 Å (Millange et al., Materials Research Bulletin 34, 1, 1999; COD 1521322). The relaxed volume is 1.8% smaller. The relaxed crystal is more symmetric than the measured one: its cell's shape differs by strains of up to 1.3%, and its atoms are displaced by up to 0.11 Å. The measured crystal has twice as many atoms in its primitive cell.", "The measured magnetic order is ferrimagnetic, down to 100 K, by neutron diffraction, for the crystal whose published structure has space group P4/nmm (Mcallister and Attfield, Journal of Materials Chemistry, 1998).", "The measured Curie temperature is 167 K, for the crystal whose published structure has space group P4/nmm (quoted by Mcallister and Attfield, Journal of Materials Chemistry, 1998).", "A real order can be non-collinear, or repeat over a longer distance than any of the few arrangements that are calculated.", "Measured on BaYMn2O5 (P4/nmm): saturation moment per atom 0.1056 μB (powder, magnetization).", "Measured on BaYMn2O5 (P4/nmm): volume 13.08 Å³/atom (diffraction)."], "structure": {"cell": {"a": 3.925, "c": 7.503}, "sites": [["Ba", "1a", 0, 0, 0], ["Y", "1b", 0, 0, 0.5], ["Mn", "2h", 0.5, 0.5, 0.2692], ["O", "1c", 0.5, 0.5, 0], ["O", "4i", 0, 0.5, 0.3123]], "relaxed_in": "r²SCAN", "before_relaxation": {"source": "a calculated one from the Materials Project", "space_group": "P4/mmm", "cell": {"a": 3.977, "c": 7.787}, "sites": [["Ba", "1a", 0, 0, 0], ["Y", "1b", 0, 0, 0.5], ["Mn", "2h", 0.5, 0.5, 0.2671], ["O", "1c", 0.5, 0.5, 0], ["O", "4i", 0, 0.5, 0.3184]]}}, "notes_on_the_results": {"notes": ["The formation energy is relative to bcc Ba, hcp Y (ferromagnetic in r²SCAN, unlike the real metal; the moments lower it by about 40 meV per atom), antiferromagnetic δ-Mn (lower in r²SCAN than its usual form) and O₂ molecules.", "The MnO in the mixture lies 37 meV per atom below its usual form, which is in space group Fm-3m (COD 9006658).", "No other structure of this formula was found to lie lower.", "The relaxed crystal is itself among the listed phases, one from the Materials Project, and the Materials Project or the COD lists a sample in its space group.", "The Mn ions lie on a symmetry axis and, by a rough count from the net moment, may have their d level partly filled, and no run started from a Jahn–Teller distortion that alternates from ion to ion. So r²SCAN could have missed a gap that needs such a distortion, or an order of the orbitals or charges."]}, "run_times": {"relaxation_and_ground_state": ["The learned potential PET-OMat, first guess at the structure, which DFT may not use (9 atoms): 11 s on 4 vCPUs (Intel Xeon).", "r²SCAN single point, 15 runs (spin-polarised): from 10 s (9 atoms, 64 k-points) to 35 s (9 atoms, 810 k-points) on 4 vCPUs (AMD EPYC), summing to 4.8 min.", "r²SCAN single point, 2 runs (18 atoms, 144 k-points, spin-polarised, light settings): 10 s each on 16 vCPUs (AMD EPYC).", "r²SCAN relaxation, 2 runs (9 atoms, spin-polarised, 6 steps): 11 s (294 k-points) and 14 s (384 k-points) on 16 vCPUs (AMD EPYC).", "r²SCAN single point with band energies (9 atoms, 810 k-points, bands at 175 k-points, spin-polarised): 19 s on 16 vCPUs (AMD EPYC).", "Together these used 37 vCPU-minutes."]}}